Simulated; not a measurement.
{"formula": "MoCoNi6", "space_group": "Amm2", "property": "magnetic ground state among collinear orders", "method": {"name": "r²SCAN", "program": "dft", "known_error": "On metals of V to Ni other than oxides and halides in our tests, it told rightly whether a magnet has a net moment or is an antiferromagnet in 82 of 96, made strong magnets' net moments 14% too large on average, and gave moments to 13 of 22 that have no magnetic order. Its competing phases and elements may have used any of our builds. Put on one zero, their energies agreed within 0.13 meV per atom in nine of ten, but about one magnetic run in fifty ended in another state."}, "notes": ["The moments are spins alone, and a site's is that within a sphere whose radius is about 0.4 of its atom's shortest bond.", "A label such as Ni1 counts that element's sites, in the structure's order.", "Moments that are too large can reverse the polarisation's sign, as they do in iron.", "r²SCAN puts the magnetic metals Cr, Fe and Co too low in energy beside many of their compounds, so one that has been made can seem unstable, most of all where that element is among its competing phases.", "In our tests r²SCAN made most magnetic metals' net moments too large, a few by over half. A weak moment can be several times too large, and even a large one may not be real."], "caution": "Some of these results are doubtful; see the notes after them.", "structure": {"cell": {"a": 3.494, "b": 7.166, "c": 7.077}, "sites": [["Mo", "2a", 0, 0, 0], ["Co", "2b", 0.5, 0, 0.255], ["Ni", "2a", 0, 0, 0.4988], ["Ni", "2b", 0.5, 0, 0.7483], ["Ni", "4d", 0, 0.2494, 0.25], ["Ni", "4e", 0.5, 0.2484, 0.5003]], "relaxed_in": "r²SCAN", "starting_structure": "a calculated one from the Alexandria database"}, "values": {"magnetic_order": "ferromagnetic", "kind_of_order_is_decided_in_this_method": true, "net_moment_μB_per_formula_unit": 2.64, "magnetisation_T": 0.35, "site_moments_μB": {"Mo": -0.22, "Co": 1.65, "Ni1": 0.79, "Ni2": -0.09, "Ni3": 0.26, "Ni4": 0.17}, "spin_polarisation_at_fermi_level_percent": -66, "list_of_orders": [{"order": "parallel spins", "energy_meV_per_magnetic_atom": 0}, {"order": "spins opposed in none of the Co–Ni1 pairs at 2.46 Å, half at 4.38 Å and none at 5.63 Å", "energy_meV_per_magnetic_atom": 22}, {"order": "spins opposed in none of the Co–Ni1 pairs at 2.46 Å, half at 4.38 Å and all at 5.63 Å", "energy_meV_per_magnetic_atom": 22}, {"order": "spins opposed in none of the Co–Ni1 pairs at 2.46 Å, all at 4.38 Å and none at 5.63 Å", "energy_meV_per_magnetic_atom": 30}]}, "ground_state": {"method": "r²SCAN", "program": "dft", "energy_above_hull_meV_per_atom": 80}, "notes_on_the_results": {"notes": ["By their coarse meshes of k-points, the list's energies can be several meV off.", "The polarisation is averaged over about 0.1 eV, and is negative since it favours the minority spin.", "This is the lowest state found from 12 collinear starts. The list's distances and energies, per magnetic atom, are from rougher runs with fewer k-points, on the structure relaxed from parallel spins. With the two compared states relaxed and with the full k-points, the best other state (spins opposed in none of the pairs at 2.46 Å, half at 4.38 Å and all at 5.63 Å) lies 22 meV per magnetic atom higher. The list leaves out further states, from +65 up. The atoms that count as magnetic here are all of the Co and 1/6 of the Ni."]}}